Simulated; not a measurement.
{"formula": "RbCuPdSe5", "space_group": "P2_1/m", "property": "spin–orbit splittings at the band edges", "method": {"name": "r²SCAN with spin–orbit coupling", "program": "dft", "known_error": "In our tests on 11 semiconductors with no atom heavier than tellurium, r²SCAN's split-off energies were typically 5% under the measured ones (in Carrier and Wei, arXiv:cond-mat/0403409), while its gaps are usually too narrow, and its spin splittings have had only one test against measurement (Sakano et al., arXiv:1205.3005)."}, "notes": ["The bands, and so the gap, were made self-consistent with spin–orbit coupling, with no atom moved.", "The crystal has an inversion, which with time reversal keeps every level twofold, so no band's spins are split.", "Coordinates of k are in the reciprocal axes of the conventional cell.", "The remaining notes are on the crystal's structure and ground state.", "r²SCAN puts Cu's and Ag's filled d levels too high, so such a compound's gap is typically 0.6 to 1.1 eV too narrow, and can close."], "values": {"r²SCAN_gap_without_the_coupling_eV": 1.13, "r²SCAN_gap_with_the_coupling_eV": 1.13, "valence_top_at": "near k = (0.5, 0.38, 0)", "conduction_bottom_at": "near k = (0.5, 0, −0.17)", "valence_spin_splitting_meV": 0, "valence_spin_splitting_coefficient_α_eV_Å": 0, "conduction_spin_splitting_meV": 0, "conduction_spin_splitting_coefficient_α_eV_Å": 0}, "structure": {"cell": {"a": 6.32, "b": 7.33, "c": 9.17, "beta": 102.49}, "sites": [["Rb", "2e", 0.2376, 0.25, 0.4496], ["Cu", "2e", 0.3942, 0.25, 0.8918], ["Pd", "2a", 0, 0, 0], ["Se", "2e", 0.5389, 0.25, 0.1538], ["Se", "2e", 0.7745, 0.25, 0.8645], ["Se", "2e", 0.788, 0.25, 0.6102], ["Se", "4f", 0.1937, 0.5094, 0.792]], "relaxed_in": "r²SCAN", "starting_structure": "a measured one from the Crystallography Open Database"}, "ground_state": {"method": "r²SCAN", "program": "dft", "energy_above_hull_meV_per_atom": 0, "magnetic_order": "none"}, "notes_on_the_results": {"notes": ["Without the coupling, neither edge is a threefold level that lies clear of the other bands, so no split-off energy is given."]}, "run_times": {"this_property": ["r²SCAN+SOC single point with band energies (16 atoms, 24 k-points, with a search for the band edges over many further k-points): 36 s on 16 vCPUs (AMD EPYC)."]}}